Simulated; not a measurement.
{"formula": "BaZn11Al", "space_group": "C2/m", "property": "optical response and colour of a metal", "method": {"name": "r²SCAN", "program": "dft", "known_error": "In our tests on 21 metals, its reflectance near 633 nm missed the measured one by 4 percentage points in the median, but by 19 to 28 in copper, TiN and AuAl₂, and in an earlier test by 38 in VN."}, "notes": ["The spectrum is that of independent particles, without local fields or spin–orbit coupling. The free electrons' damping isn't calculated, but taken as 0.1 eV. The transitions between bands are smeared by 0.1 eV, and their lifetimes, which would smooth peaks and dips, are left out.", "A reflectance is a flat surface's at normal incidence, and the colour is that of its mirror reflection in daylight. They and ε are means over polarisations. The film is free-standing and has that mean ε, and the sunlight is AM1.5G. The sphere is far smaller than the wavelength, and a value for a range is a mean over photon energy.", "The lowest plasmon is taken as the first energy at which ε₁ rises through zero with an ε₂ under 2, or under 5 if that zero is sharp. The strongest peak of energy loss can lie far higher. Over 8 eV ε₁ often grazes zero, so the plasmon can be many eV wide, and another zero could have counted. Its energy hasn't been tested against measurement."], "values": {"unscreened_plasma_energy_of_free_electrons_eV": 5.2, "least_unscreened_plasma_energy_over_polarisations_eV": 4.42, "polarisation_of_plasmon_and_onset": "in the direction in which the crystal conducts best", "lowest_plasmon_eV": 11.63, "interband_onset_eV": null, "reflectance_percent": {"450 nm": 78, "550 nm": 77, "633 nm": 75, "650 nm": 75}, "permittivity_at_633_nm": {"ε1": -24, "ε2": 40}, "interband_ε2": {"0.5 eV": 84, "0.75 eV": 69, "1 eV": 69, "1.25 eV": 63, "1.5 eV": 54, "2 eV": 38, "3 eV": 11, "5 eV": 3.2}, "plasmonic_quality_−ε1/ε2_at_633_nm": 0.6, "colour_CIELAB": {"L*": 90, "a*": -1, "b*": -1, "C*": 1}, "sunlight_absorbed_by_an_opaque_piece_percent": 25, "daylight_through_a_10_nm_film_percent": 10, "width_of_hyperbolic_range_eV": 0.0, "absorption_of_a_small_sphere_in_water_um2_per_um3": {"400 to 700 nm": 7.3, "700 to 1350 nm": 2.4}, "mean_interband_ε2_from_800_to_2500_nm": 67}, "structure": {"cell": {"a": 5.198, "b": 12.927, "c": 6.976, "beta": 111.87}, "sites": [["Ba", "2a", 0, 0, 0], ["Zn", "2c", 0, 0, 0.5], ["Zn", "4e", 0.25, 0.25, 0], ["Zn", "8j", 0.1209, 0.378, 0.2384], ["Zn", "8j", 0.1801, 0.1793, 0.3592], ["Al", "2d", 0, 0.5, 0.5]], "relaxed_in": "r²SCAN", "starting_structure": "a calculated one from the Alexandria database"}, "ground_state": {"method": "r²SCAN", "program": "dft", "energy_above_hull_meV_per_atom": 103, "magnetic_order": "none"}, "notes_on_the_results": {"notes": ["The free electrons' plasma energy is 5.20 eV (6.4 along a, 4.5 perpendicular to the ab plane and 4.4 along b). The plasmon is given for light polarised in the direction in which the crystal conducts best. With the transitions between bands, the lowest plasmon lies at 11.63 eV, where that polarisation's ε₁ rises through zero and ε₂, with the free electrons' part, is 0.75.", "For light polarised in the direction in which the crystal conducts best, the ε₂ of the transitions between bands is already over 1 at 0.3 eV, the lowest energy that is looked at, so no onset is given. A clear window, in which it stays under 1 just above the plasmon, is looked for only where the plasmon lies under 5 eV.", "At 633 nm, depending on the polarisation, the reflectance runs from 73 to 77%, a contrast of 5 points by the unrounded values.", "The absorption of a small sphere of it in water has no strong, clear peak between 0.5 and 5 eV, but rises to 110 μm² per μm³ by 5 eV. The sphere's plasmon needs ε₁ near −3.5 and a small ε₂.", "From 0.57 eV to 1.17 eV, ε₁ is negative for one polarisation and positive for another. But to count as hyperbolic it has to be larger in size than ε₂ in both, and no such range is 0.05 eV wide. Within that stretch it comes nearest at 0.84 eV, where ε is −46 + 65i at 4° from a and 17 + 72i nearly perpendicular to the ab plane."]}, "run_times": {"this_property": ["r²SCAN single point with independent-particle optics (13 atoms, 320 k-points, 144 bands, k·p interpolation between the k-points): 98 s on 16 vCPUs (Intel Xeon)."]}}